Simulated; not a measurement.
{"formula": "TaNbSi", "space_group": "Fmmm", "property": "plasma frequency and Fermi velocity", "method": {"name": "r²SCAN", "program": "The DFT code and BoltzTraP2 26.3.1", "known_error": "In our tests on 28 metals, its plasma frequencies missed the measured ones by 13% in the median and were mostly too high, most of all in the magnets Fe and FeSn, at 1.7 and 2.6 times the measured."}, "notes": ["BoltzTraP2 interpolated the bands from 6859 irreducible k-points. The sums over the Fermi surface are at 300 K, without spin–orbit coupling. The plasma frequency is Drude's, unscreened. All electrons are taken to have one mean free path λ, which isn't calculated. Correlations that make electrons heavier are left out."], "values": {"plasma_frequency_eV": 3.28, "rms_fermi_velocity_1e5_m_per_s": 3.65, "resistivity_times_mean_free_path_1e-16_ohm_m2": 18.1, "lowest_plasma_frequency_eV": 2.91, "highest_plasma_frequency_eV": 3.83, "resistivity_times_mean_free_path_along_best_axis_1e-16_ohm_m2": 14.8, "resistivity_times_mean_free_path_along_worst_axis_1e-16_ohm_m2": 21.0}, "structure": {"cell": {"a": 5.073, "b": 8.746, "c": 8.736}, "sites": [["Ta", "8h", 0, 0.1637, 0], ["Nb", "8i", 0, 0, 0.3363], ["Si", "8f", 0.25, 0.25, 0.25]], "relaxed_in": "r²SCAN", "starting_structure": "a calculated one from the Alexandria database"}, "ground_state": {"method": "r²SCAN", "program": "dft", "energy_above_hull_meV_per_atom": 30, "magnetic_order": "none"}, "notes_on_the_results": {"notes": ["The plasma frequency is 3.83 eV along a, 3.04 along b and 2.91 along c, with a root mean square of 3.28. On their own k-mesh, these sums have 0.50 states per eV and atom at the Fermi level.", "The resistivity times λ is 14.8 × 10⁻¹⁶ Ω m² along a, 19.8 along b and 21.0 along c, with a harmonic mean of 18.1."]}, "run_times": {"this_property": ["r²SCAN single point with band energies (6 atoms, 8×8×8 k-mesh, bands at 125 k-points): 10 s on 4 vCPUs (AMD EPYC).", "r²SCAN single point with band energies, 10 runs (6 atoms, 8×8×8 k-mesh): from 5 s (bands at 320 k-points) to 20 s (bands at 2,471 k-points) on 16 vCPUs (AMD EPYC), summing to 1.8 min.", "BoltzTraP2, band interpolation and Boltzmann transport, 4 runs (6 atoms, 5 bands): from 5 s (125 irreducible k-points) to 42 s (2,471 irreducible k-points) on 4 vCPUs (AMD EPYC), summing to 61 s.", "BoltzTraP2, band interpolation and Boltzmann transport (6 atoms, 5 bands, 6,859 irreducible k-points): 3.1 min on 32 vCPUs (AMD EPYC).", "Together these used 2.2 vCPU-hours."]}}